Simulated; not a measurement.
{"formula": "CuP2", "space_group": "P2_1/c", "property": "Seebeck coefficient against doping and temperature", "of": {"carriers": "holes"}, "method": {"name": "Boltzmann equation at a constant relaxation time, on r²SCAN's bands with spin–orbit coupling", "program": "The DFT code and BoltzTraP2 26.3.1"}, "notes": ["BoltzTraP2 interpolated the bands from 590 k-points that symmetry leaves distinct, and misses further points near the edges by about 4 meV.", "Each mass is that of one parabolic band with as many holes and the same conductivity or Seebeck coefficient. Those are of the holes alone, and count the undoped crystal's own among them.", "The values without an axis are for grains of all orientations side by side. In so low a symmetry the axes are the conductivity's principal ones, which are found anew at each doping and temperature.", "While one sign of carrier conducts, the coefficient depends on how the relaxation time changes with energy, and not on its length. The second set of values has scattering in proportion to the density of states, which in doped crystals missed measurements by more, nearly always falling short, and sometimes had the wrong sign.", "The highest power factor is sought among the dopings of 10¹⁷ to 10²¹ per cm³ that give the coefficient the carriers' own sign, and leave the Fermi level within 0.5 eV of the gap.", "Doping only moves the Fermi level in the static crystal's bands, which is crude at 10²¹ per cm³. Phonon drag and polarons are left out, and whether the crystal can be so doped or so heated isn't calculated."], "caution": "Some of these results are doubtful; see the notes after them.", "structure": {"cell": {"a": 5.769, "b": 4.793, "c": 7.506, "beta": 112.53}, "sites": [["Cu", "4e", 0.1459, 0.0398, 0.42], ["P", "4e", 0.2448, 0.7202, 0.6996], ["P", "4e", 0.4072, 0.1164, 0.0807]], "relaxed_in": "r²SCAN", "starting_structure": "a measured one from the Crystallography Open Database"}, "values": {"net_doping_per_cm3": [1e+18, 1e+19, 1e+20, 1e+21], "seebeck_coefficient_microvolt_per_K": {"300 K": [592, 395, 208, 73], "600 K": [690, 492, 297, 120], "900 K": [504, 534, 341, 151]}, "seebeck_coefficient_with_scattering_by_density_of_states_microvolt_per_K": {"300 K": [530, 334, 152, 41], "600 K": [627, 430, 237, 79], "900 K": [335, 476, 287, 109]}, "seebeck_coefficient_by_axis_microvolt_per_K": {"best conducting": {"300 K": [597, 400, 214, 80], "600 K": [700, 502, 307, 127], "900 K": [551, 542, 348, 154]}, "second": {"300 K": [590, 393, 205, 68], "600 K": [685, 487, 292, 116], "900 K": [522, 531, 337, 149]}, "third": {"300 K": [588, 390, 200, 62], "600 K": [677, 479, 284, 112], "900 K": [376, 522, 332, 148]}}, "conductivity_over_relaxation_time_1e18_per_ohm_m_s": {"300 K": [0.05, 0.5, 4.9, 46], "600 K": [0.046, 0.46, 4.6, 42], "900 K": [0.061, 0.42, 4.1, 37]}, "conductivity_over_relaxation_time_by_axis_1e18_per_ohm_m_s": {"best conducting": {"300 K": [0.061, 0.6, 6.0, 62], "600 K": [0.06, 0.6, 6.0, 58], "900 K": [0.079, 0.56, 5.6, 52]}, "second": {"300 K": [0.058, 0.58, 5.7, 50], "600 K": [0.052, 0.52, 5.2, 46], "900 K": [0.066, 0.46, 4.5, 40]}, "third": {"300 K": [0.032, 0.32, 3.1, 24], "600 K": [0.027, 0.27, 2.7, 22], "900 K": [0.037, 0.23, 2.3, 20]}}, "undoped_seebeck_coefficient_microvolt_per_K": {"600 K": 162, "900 K": 110}, "undoped_seebeck_coefficient_with_scattering_by_density_of_states_microvolt_per_K": {"600 K": -166, "900 K": -108}, "undoped_seebeck_coefficient_by_axis_microvolt_per_K": {"best conducting": {"600 K": 222, "900 K": 190}, "second": {"600 K": 278, "900 K": 149}, "third": {"600 K": -76, "900 K": -75}}, "undoped_conductivity_over_relaxation_time_1e18_per_ohm_m_s": {"600 K": 0.00093, "900 K": 0.042}, "undoped_conductivity_over_relaxation_time_by_axis_1e18_per_ohm_m_s": {"best conducting": {"600 K": 0.0011, "900 K": 0.051}, "second": {"600 K": 0.00095, "900 K": 0.044}, "third": {"600 K": 0.00073, "900 K": 0.031}}, "undoped_carriers_of_each_sign_per_cm3": {"600 K": 1.1e+16, "900 K": 5.7e+17}, "fermi_level_below_the_valence_band_top_eV": {"300 K": [-0.11, -0.05, 0.02, 0.15], "600 K": [-0.28, -0.16, -0.04, 0.13], "900 K": [-0.46, -0.3, -0.12, 0.1]}, "conductivity_mass_in_electron_masses": {"300 K": [0.56, 0.56, 0.57, 0.62], "600 K": [0.61, 0.61, 0.61, 0.67], "900 K": [0.68, 0.68, 0.68, 0.75]}, "seebeck_mass_in_electron_masses": {"300 K": [2.2, 2.2, 2.2, 2.5], "600 K": [2.3, 2.3, 2.3, 2.3], "900 K": [2.2, 2.2, 2.2, 2.1]}, "highest_power_factor_over_relaxation_time_1e10_W_per_m_K2_s": {"300 K": 27, "600 K": 64, "900 K": 88}, "doping_at_that_power_factor_per_cm3": {"300 K": 5e+20, "600 K": 6e+20, "900 K": 8e+20}, "seebeck_coefficient_at_that_power_factor_microvolt_per_K": {"300 K": 106, "600 K": 153, "900 K": 173}, "gap_of_these_bands_eV": 1.0}, "ground_state": {"method": "r²SCAN", "program": "dft", "energy_above_hull_meV_per_atom": 0, "magnetic_order": "none"}, "notes_on_the_results": {"notes": ["The undoped crystal's own electrons and holes change the coefficient by 10 μV/K or more up to 10¹⁸ per cm³ at 900 K, and the second set's often at heavier doping and lower temperature too. Those values hang on the gap, and on giving electrons and holes the same relaxation time. r²SCAN usually makes a gap too narrow. HSE06 gives these bands a gap of 1.52 eV.", "The bands have a gap of 1.00 eV, against a gap of 1.00 eV without spin–orbit coupling.", "Within 0.3 eV of their top, the valence bands have maxima at a point near k = (0.01, 0, −0.23) (2 valleys), at a point near k = (0, 0.33, 0) (2 valleys) and at the zone-boundary point k = (0.5, 0, 0) (one valley, 0.11 eV lower). Here k is in the reciprocal axes of the conventional cell. Valleys with a barrier of under 15 meV between them count as one.", "The undoped values hang on the gap, and the coefficient above all on the assumption that electrons and holes have the same relaxation time. At 600 and 900 K the two sets disagree even in its sign, so the bands alone don't settle it. At 600 K they hold only for a perfect crystal, since a real one's defects can outnumber so few carriers. At 300 K the gap is too wide for the sums to give them.", "The remaining notes are on the crystal's structure and ground state.", "At its size, the gap in r²SCAN is typically 20 to 40% too narrow, by our tests, and can be under half the real one."], "on_the_method": {"known_error": "In our only tests with gaps over 1 eV in r²SCAN, on three oxides and TiCoSb, whose gaps reach 2.2 eV, it fell short of all 14 measured coefficients, typically by a third."}}, "run_times": {"this_property": ["r²SCAN+SOC single point with band energies, 3 runs (12 atoms, 48 k-points): from 18 s (bands at 63 k-points) to 73 s (bands at 287 k-points) on 16 vCPUs (AMD EPYC), summing to 2.4 min.", "BoltzTraP2, band interpolation and Boltzmann transport (12 atoms, 10 bands, 590 irreducible k-points): 6 s on 4 vCPUs (Intel Xeon).", "BoltzTraP2, band interpolation and search for valleys (12 atoms, 10 bands, 590 irreducible k-points): 4 s on 4 vCPUs (Intel Xeon).", "Together these used 39 vCPU-minutes."]}}